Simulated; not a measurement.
{"formula": "C32H32CuN2O10", "space_group": "P-1", "property": "band gap and magnetic moments under pressure", "method": {"name": "r²SCAN+rVV10, from cells of slightly less and more volume with the shape and atoms relaxed, at 0 K", "program": "dft", "known_error": "In our tests of r²SCAN on nine mostly stiff crystals without moments, the gap's dE/d ln V was on average 1.0 eV from the measured one and its dE/dP 7 meV per GPa, though a soft crystal's error per GPa can be many times that, and those tests say nothing of a magnet's slopes."}, "notes": ["The remaining notes are on the crystal's structure and ground state.", "r²SCAN binds monovalent Cu in oxides too weakly against divalent Cu and the metal, by about 0.1 eV for each Cu atom in our test against measurement. So it makes Cu₂O unstable against CuO and Cu, though the real one is stable.", "Without a U, the gap in r²SCAN+rVV10 of a compound with moments on an open d shell can be several times too narrow.", "r²SCAN+rVV10 can choose the wrong magnetic order, or give one to a crystal that really has none."], "caution": "Some of these results are doubtful; see the notes after them.", "values": {"gap_slope_with_pressure_meV_per_GPa": null, "gap_slope_with_log_volume_eV": null, "least_direct_gap_slope_with_log_volume_eV": null, "log_moment_slope_with_log_volume": null, "hydrostatic_bulk_modulus_GPa": null}, "structure": {"cell": {"a": 5.739, "b": 10.925, "c": 11.958, "alpha": 78.21, "beta": 77.85, "gamma": 78.41}, "sites": [["N", "2i", 0.1535, 0.1519, 0.9855], ["H", "2i", 0.0639, 0.0538, 0.3522], ["H", "2i", 0.0847, 0.7398, 0.118], ["H", "2i", 0.0589, 0.4612, 0.8747], ["H", "2i", 0.174, 0.0318, 0.592], ["H", "2i", 0.2093, 0.845, 0.4652], ["H", "2i", 0.2553, 0.2283, 0.5375], ["H", "2i", 0.3238, 0.4574, 0.2552], ["H", "2i", 0.3557, 0.8596, 0.3197], ["H", "2i", 0.3754, 0.4266, 0.5514], ["H", "2i", 0.3336, 0.5724, 0.9146], ["H", "2i", 0.3845, 0.7033, 0.635], ["H", "2i", 0.3321, 0.2322, 0.3229], ["H", "2i", 0.4079, 0.0595, 0.0875], ["H", "2i", 0.4466, 0.658, 0.2686], ["H", "2i", 0.4194, 0.8604, 0.7062], ["H", "2i", 0.4185, 0.7534, 0.917], ["Cu", "1a", 0, 0, 0], ["C", "2i", 0.0032, 0.0316, 0.6532], ["C", "2i", 0.0335, 0.4978, 0.6496], ["C", "2i", 0.0566, 0.0125, 0.7747], ["C", "2i", 0.0597, 0.2626, 0.9266], ["C", "2i", 0.1055, 0.7294, 0.3665], ["C", "2i", 0.1039, 0.6173, 0.661], ["C", "2i", 0.1269, 0.2959, 0.5842], ["C", "2i", 0.143, 0.3739, 0.9219], ["C", "2i", 0.1817, 0.8503, 0.3762], ["C", "2i", 0.1984, 0.5269, 0.3005], ["C", "2i", 0.1961, 0.408, 0.5918], ["C", "2i", 0.2664, 0.6391, 0.3083], ["C", "2i", 0.3374, 0.1499, 0.0399], ["C", "2i", 0.3336, 0.3735, 0.9781], ["C", "2i", 0.417, 0.492, 0.9712], ["C", "2i", 0.4323, 0.2569, 0.0377], ["O", "2i", 0.0359, 0.2993, 0.2917], ["O", "2i", 0.1044, 0.9358, 0.1499], ["O", "2i", 0.2482, 0.9453, 0.8005], ["O", "2i", 0.3323, 0.6247, 0.6189], ["O", "2i", 0.485, 0.1949, 0.3495]], "relaxed_in": "r²SCAN+rVV10", "starting_structure": "a measured one from the Crystallography Open Database"}, "ground_state": {"method": "r²SCAN+rVV10", "program": "dft", "energy_above_hull_meV_per_atom": 163, "band_gap_eV": 1.52, "magnetic_order": "ferromagnetic", "kind_of_order_is_decided_in_this_method": false}, "notes_on_the_results": {"notes": ["Under pressure the cell's shape doesn't follow smoothly, so the numbers that follow may be far off, and don't count as results. With 2% less and more volume (steps of 0.02 in ln V), and the shape and atoms relaxed, in the same magnetic order, the pressure changes by +0.33 and −0.28 GPa, which is a bulk modulus of 15.1 GPa. Each 1% of volume changes a by 0.36%, b by 0.10% and c by 0.49%, and the angles too. The r²SCAN+rVV10 gap changes by −12 meV when squeezed and by +12 meV when stretched, so dE/d ln V is 0.60 eV and dE/dP is −39.3 meV per GPa. The gap stays direct, so the least direct gap has nearly the same slope. The moments are too weak for a slope, at 0.016 μB per atom. From the squeezed cell to the stretched one, the integral of the spin density's size is 0.016, 0.016 and 0.016 μB per atom.", "Its elastic constants didn't settle whether the structure is mechanically stable, and these results are for it with its symmetry kept.", "The remaining notes are on the crystal's structure and ground state.", "Its volume ends 6% smaller than in the measured structure from which it began. The calculation leaves out thermal and zero-point expansion.", "The magnetic order is undecided, since the lowest states are too close to rank with confidence."]}, "run_times": {"this_property": ["r²SCAN+rVV10 relaxation in a fixed cell, 11 runs (77 atoms, 64 k-points, spin-polarised): from 63 s (1 step) to 5.5 min (12 steps) on 16 vCPUs (AMD EPYC), summing to 35 min.", "r²SCAN+rVV10 single point with band energies, 3 runs (77 atoms, 64 k-points, bands at 40 k-points, spin-polarised): 64 s to 2.1 min each on 16 vCPUs, summing to 4.5 min.", "Together these used 11 vCPU-hours."]}}